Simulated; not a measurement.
{"formula": "Y3Pd2Si3", "space_group": "Cmcm", "property": "Seebeck coefficient against doping and temperature", "of": {"carriers": "holes"}, "method": {"name": "Boltzmann equation at a constant relaxation time, on HSE06's bands with spin–orbit coupling, as our own script fitted them to its levels and r²SCAN's", "program": "The DFT code and BoltzTraP2 26.3.1", "known_error": "In our tests on five undoped semimetals at 300 K, it had the wrong sign in two, and missed the measured coefficients by 8 to 79 μV/K, while it gave another, Fe₂VAl, a false gap of about 1 eV. In later tests with the DFT code on ScAs and WSi₂, whose bands overlap by over 1 eV, it had the right signs, and missed their small coefficients by up to 7 μV/K. Our only test on a doped crystal whose bands overlap by over 0.1 eV in r²SCAN was Cu₃SbSe₄, which is really a semiconductor, and there it missed measured coefficients by up to 370 μV/K. Our checks add no k-points between the lines that a note describes, so a value can occasionally be off by several times what they show, above all where many bands cross near an edge, as in a supercell."}, "notes": ["Each mass is that of one parabolic band with as many holes and the same conductivity or Seebeck coefficient. Those are of the holes alone, and count the undoped crystal's own among them. The Seebeck mass is null where no such band was found.", "The values without an axis are for grains of all orientations side by side.", "While one sign of carrier conducts, the coefficient depends on how the relaxation time changes with energy, and not on its length. The second set of values has scattering in proportion to the density of states, which in doped crystals missed measurements by more, nearly always falling short, and sometimes had the wrong sign. Among undoped semimetals it had the measured sign in CoSi, NbP, NbAs, TaAs and ScAs, but on r²SCAN's bands not in Fe₂VAl.", "Doping only moves the Fermi level in the static crystal's bands, which is crude at 10²¹ per cm³. Phonon drag and polarons are left out, and whether the crystal can be so doped or so heated isn't calculated."], "caution": "Some of these results are doubtful; see the notes after them.", "structure": {"cell": {"a": 4.255, "b": 10.408, "c": 14.189}, "sites": [["Y", "4c", 0, 0.1317, 0.25], ["Y", "8f", 0, 0.4087, 0.1096], ["Pd", "8f", 0, 0.2995, 0.5965], ["Si", "4c", 0, 0.8358, 0.25], ["Si", "8f", 0, 0.1052, 0.0392]], "relaxed_in": "r²SCAN", "starting_structure": "a calculated one from the Materials Project"}, "values": {"net_doping_per_cm3": [1e+18, 1e+19, 1e+20, 1e+21], "seebeck_coefficient_microvolt_per_K": {"300 K": [3, 3, 2, 2], "600 K": [6, 6, 6, 7], "900 K": [11, 11, 11, 12]}, "seebeck_coefficient_with_scattering_by_density_of_states_microvolt_per_K": {"300 K": [-12, -12, -12, -9], "600 K": [-16, -16, -16, -16], "900 K": [-15, -15, -15, -17]}, "seebeck_coefficient_by_axis_microvolt_per_K": {"a": {"300 K": [6, 6, 6, 5], "600 K": [12, 12, 12, 14], "900 K": [20, 20, 20, 22]}, "b": {"300 K": [-1, -1, -1, -1], "600 K": [1, 1, 1, 0], "900 K": [4, 4, 4, 2]}, "c": {"300 K": [1, 1, 1, -1], "600 K": [-1, -1, -1, 1], "900 K": [-2, -1, -1, 4]}}, "conductivity_over_relaxation_time_1e18_per_ohm_m_s": {"300 K": [160, 160, 160, 160], "600 K": [160, 160, 160, 160], "900 K": [150, 150, 160, 160]}, "conductivity_over_relaxation_time_by_axis_1e18_per_ohm_m_s": {"a": {"300 K": [210, 210, 210, 220], "600 K": [210, 210, 210, 220], "900 K": [210, 210, 210, 230]}, "b": {"300 K": [200, 200, 200, 200], "600 K": [200, 200, 200, 200], "900 K": [200, 200, 200, 200]}, "c": {"300 K": [52, 52, 52, 52], "600 K": [52, 52, 52, 52], "900 K": [53, 53, 53, 53]}}, "undoped_seebeck_coefficient_microvolt_per_K": {"300 K": 3, "600 K": 6, "900 K": 11}, "undoped_seebeck_coefficient_with_scattering_by_density_of_states_microvolt_per_K": {"300 K": -12, "600 K": -16, "900 K": -15}, "undoped_seebeck_coefficient_by_axis_microvolt_per_K": {"a": {"300 K": 6, "600 K": 12, "900 K": 20}, "b": {"300 K": -1, "600 K": 1, "900 K": 4}, "c": {"300 K": 1, "600 K": -1, "900 K": -2}}, "undoped_conductivity_over_relaxation_time_1e18_per_ohm_m_s": {"300 K": 160, "600 K": 160, "900 K": 150}, "undoped_conductivity_over_relaxation_time_by_axis_1e18_per_ohm_m_s": {"a": {"300 K": 210, "600 K": 210, "900 K": 210}, "b": {"300 K": 200, "600 K": 200, "900 K": 200}, "c": {"300 K": 52, "600 K": 52, "900 K": 53}}, "undoped_carriers_of_each_sign_per_cm3": {"300 K": 3.5e+21, "600 K": 3.5e+21, "900 K": 3.5e+21}, "fermi_level_below_the_valence_band_top_eV": {"300 K": [1.27, 1.27, 1.28, 1.34], "600 K": [1.26, 1.26, 1.27, 1.34], "900 K": [1.26, 1.26, 1.26, 1.33]}, "conductivity_mass_in_electron_masses": {"300 K": [0.93, 0.93, 0.95, 1.1], "600 K": [0.93, 0.93, 0.95, 1.1], "900 K": [0.94, 0.94, 0.95, 1.0]}, "seebeck_mass_in_electron_masses": {"300 K": [null, null, null, 0.42], "600 K": [0.41, 0.41, 0.42, 0.55], "900 K": [0.54, 0.54, 0.54, 0.63]}, "highest_power_factor_over_relaxation_time_1e10_W_per_m_K2_s": {"300 K": 0.099, "600 K": 0.69, "900 K": 2.2}, "doping_at_that_power_factor_per_cm3": {"300 K": 1e+17, "600 K": 1e+21, "900 K": 1e+21}, "seebeck_coefficient_at_that_power_factor_microvolt_per_K": {"300 K": 3, "600 K": 7, "900 K": 12}, "overlap_of_these_bands_eV": 2.05}, "ground_state": {"method": "r²SCAN", "program": "dft", "energy_above_hull_meV_per_atom": 4, "magnetic_order": "none"}, "notes_on_the_results": {"notes": ["The bands are r²SCAN's, corrected by a fit to HSE06's own levels at 48 k-points. Near the edges the fit misses a point that is left out of it by about 8 meV, on average.", "The bands have an overlap of 2.05 eV. A narrow gap or an overlap can change much with the method, and these results with it. HSE06 was made self-consistent on a thin k-mesh, which can widen a narrow gap by about 0.05 eV.", "The sums count the calculated bands' states within 1.2 eV of the band edges, with BoltzTraP2's limit on the Fermi function's argument (fd._FD_XMAX) set to 60. For the second set, our script finds the mean squared velocity at each energy in bins of 0.005 meV, on up to eight randomly shifted k-meshes.", "BoltzTraP2 interpolated the bands from 2,442 k-points that symmetry leaves distinct, and misses further points in and around the overlap by about 2 meV. The crystal's lattice planes lie up to 14.2 Å apart, so each k-point near a band edge was put on a line of 12 across the zone, at right angles to those planes. As a check, the sums were repeated with lines of half as many, and with a Fourier series that is smoother from one line to the next, and on a coarser mesh of the interpolated bands, each time with other random shifts. That changes the given tables of Seebeck coefficients and conductivities by 4% or less, with a coefficient's size taken as at least 86 μV/K and at most 500.", "If the real crystal has a gap, even HSE06 may leave it too narrow or closed, since the structure was relaxed without one, which can move the bonds that set it.", "The undoped crystal's own electrons and holes change the coefficient by 10 μV/K or more up to 10²¹ per cm³ at 300 K, up to 10²¹ at 600 K and up to 10²¹ at 900 K, and the second set's often at heavier doping and lower temperature too. Those values hang on the overlap, and on giving electrons and holes the same relaxation time.", "The undoped values hang on the overlap, and the coefficient above all on the assumption that electrons and holes have the same relaxation time. At 300, 600 and 900 K the two sets disagree even in its sign, so the bands alone don't settle it.", "The highest power factor is sought among the dopings of 10¹⁷ to 10²¹ per cm³ that give the coefficient the carriers' own sign, and leave the Fermi level within 0.5 eV of the overlap. At 300, 600 and 900 K it is still rising at one of those limits. At 300, 600 and 900 K its coefficient is under 100 μV/K in size, so the carriers' own conduction of heat would leave a poor thermoelectric."]}, "run_times": {"this_property": ["r²SCAN+SOC single point with band energies, 33 runs (16 atoms, 160 k-points): from 32 s (bands at 6 k-points) to 4.5 min (bands at 84 k-points) on 16 vCPUs, summing to 53 min.", "Gaussian-process model of a hybrid's correction to the bands, 4 runs: 1 to 3 s each on 4 vCPUs, summing to 9 s.", "HSE06+SOC single point with band energies, 3 runs (16 atoms, 12 k-points, light settings): from 14 min (bands at 12 k-points) to 28 min (bands at 18 k-points) on 16 vCPUs (AMD EPYC), summing to 58 min.", "BoltzTraP2, band interpolation and Boltzmann transport, 3 runs (16 atoms, 22 bands): from 1.9 min (2,025 irreducible k-points) to 4.8 min (2,442 irreducible k-points) on 16 vCPUs, summing to 11 min.", "BoltzTraP2, band interpolation and Boltzmann transport (16 atoms, 22 bands, 2,442 irreducible k-points): 1.8 min on 4 vCPUs (AMD EPYC).", "Together these used 32 vCPU-hours."]}}